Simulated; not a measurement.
{"formula": "PtSb2", "space_group": "Pa-3", "property": "the elastic constants, and the bulk, shear and Young's moduli", "method": {"name": "small strains, starting from the crystal as relaxed in vdW-DF-cx", "program": "VASP 6.6.1", "run_in": "vdW-DF-cx", "as_run": ["VASP strained the relaxed crystal, in vdW-DF-cx."], "in_general": "The cell is strained slightly along each independent direction, its atoms are relaxed, and the elastic constants are read from the stresses, in the ground state's own method and magnetic order. The moduli are Hill's means for a dense polycrystal at 0 K. They say how a perfect crystal gives at first, and nothing of when it yields or breaks. Our DFT code, VASP or ABINIT gives the forces and stresses, and our own scripts fit the constants to them. Outside our DFT code they also relax the atoms, and they correct VASP's stress for its cutoff."}, "notes": ["VASP strained the relaxed crystal, in vdW-DF-cx."], "structure": {"cell": {"a": 6.482}, "sites": [["Pt", "4a", 0, 0, 0], ["Sb", "8c", 0.3744, 0.3744, 0.3744]], "relaxed_in": "vdW-DF-cx", "starting_structure": "a measured one from the Crystallography Open Database"}, "values": {"bulk_modulus_in_GPa": 117, "shear_modulus_in_GPa": 61, "Young's_modulus_in_GPa": 155}, "notes_on_the_results": {"notes": ["Elastic constants in GPa (atoms relaxed under strains of about 2%): C₁₁ = 231, C₁₂ = 60.0, C₄₄ = 48.1.", "A polycrystal, by Hill's mean: bulk modulus 117 GPa, shear modulus 60.8 GPa, Young's modulus 155 GPa, Poisson's ratio 0.28."]}, "run_times": {"this_calculation": ["The learned potential PET-OMat, finite-difference Hessian to precondition DFT's relaxation, 2 runs (12 atoms): 9 to 10 s each on 4 vCPUs (AMD EPYC).", "VASP, vdW-DF-cx relaxation in a fixed cell for the elastic constants, 2 runs (12 atoms, 9×9×9 k-mesh, 3 steps): 44 to 49 min each on 16 vCPUs (AMD EPYC).", "Together these used 25 vCPU-hours."]}}